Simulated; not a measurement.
{"formula": "LuNiO3", "space_group": "P2_1/c", "property": "a calculation that gave no result", "of": {"calculation": "magnetocrystalline anisotropy", "settings": {"functional": "r2SCAN", "self-consistent": false}}, "method": {"name": "magnetocrystalline anisotropy, for the crystal as relaxed in r²SCAN+U (U = 2.4 eV on Ni)", "program": "dft"}, "notes": ["The remaining notes are on the crystal's structure and ground state.", "The measured crystal that matches it was made under high pressure, and may be only metastable at normal pressure.", "In our tests on oxides of divalent Mn or Ni, the gap in r²SCAN with a U was mostly too narrow, by up to 1.8 eV.", "r²SCAN+U can choose the wrong magnetic order, or give one to a crystal that really has none."], "structure": {"cell": {"a": 5.107, "b": 5.483, "c": 8.932, "beta": 124.67}, "sites": [["Lu", "4e", 0.2272, 0.0776, 0.7494], ["Ni", "2a", 0, 0, 0], ["Ni", "2d", 0.5, 0, 0.5], ["O", "4e", 0.143, 0.187, 0.4458], ["O", "4e", 0.2604, 0.7028, 0.4422], ["O", "4e", 0.3696, 0.0373, 0.2567]], "relaxed_in": "r²SCAN+U (U = 2.4 eV on Ni)", "starting_structure": "a measured one from the Crystallography Open Database"}, "ground_state": {"method": "r²SCAN+U", "program": "dft", "energy_above_hull_meV_per_atom": 0, "magnetic_order": "ferromagnetic"}, "notes_on_the_results": {"notes": ["The anisotropy is not settled, since the spins' response to spin–orbit coupling comes out unstable. An unstable response may be the method's fault, or the calculated collinear order may be no minimum."]}, "run_times": {"this_calculation": ["r²SCAN single point with force-theorem magnetic anisotropy, stopped by an error, 3 runs (20 atoms, 72 k-points, spin-polarised): 29 to 79 s each on 16 vCPUs (AMD EPYC), summing to 2.6 min."]}}